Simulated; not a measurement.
{"formula": "TiPd6Al5", "space_group": "Immm", "property": "plasma frequency and Fermi velocity", "method": {"name": "r²SCAN", "program": "The DFT code and BoltzTraP2 26.3.1", "known_error": "In our tests on 28 metals, its plasma frequencies missed the measured ones by 13% in the median and were mostly too high, most of all in the magnets Fe and FeSn, at 1.7 and 2.6 times the measured."}, "notes": ["BoltzTraP2 interpolated the bands from 1331 irreducible k-points. The sums over the Fermi surface are at 300 K, without spin–orbit coupling. The plasma frequency is Drude's, unscreened. All electrons are taken to have one mean free path λ, which isn't calculated. Correlations that make electrons heavier are left out."], "values": {"plasma_frequency_eV": 4.04, "rms_fermi_velocity_1e5_m_per_s": 4.44, "resistivity_times_mean_free_path_1e-16_ohm_m2": 14.1, "lowest_plasma_frequency_eV": 3.1, "highest_plasma_frequency_eV": 4.57, "resistivity_times_mean_free_path_along_best_axis_1e-16_ohm_m2": 11.0, "resistivity_times_mean_free_path_along_worst_axis_1e-16_ohm_m2": 22.6}, "structure": {"cell": {"a": 4.343, "b": 6.14, "c": 13.033}, "sites": [["Ti", "2a", 0, 0, 0], ["Pd", "4h", 0, 0.2489, 0.5], ["Pd", "8l", 0, 0.2519, 0.1676], ["Al", "2d", 0.5, 0, 0.5], ["Al", "4i", 0, 0, 0.3332], ["Al", "4j", 0.5, 0, 0.1652]], "relaxed_in": "r²SCAN", "starting_structure": "a calculated one from the Alexandria database"}, "ground_state": {"method": "r²SCAN", "program": "dft", "energy_above_hull_meV_per_atom": 44, "magnetic_order": "none"}, "notes_on_the_results": {"notes": ["The plasma frequency is 4.57 eV along b, 4.29 along a and 3.10 along c, with a root mean square of 4.04. On their own k-mesh, these sums have 0.46 states per eV and atom at the Fermi level.", "The resistivity times λ is 11.0 × 10⁻¹⁶ Ω m² along b, 13.0 along a and 22.6 along c, with a harmonic mean of 14.1."]}, "run_times": {"this_property": ["r²SCAN single point with band energies, 8 runs (12 atoms, 243 k-points): from 8 s (bands at 192 k-points) to 21 s (bands at 320 k-points) on 16 vCPUs (AMD EPYC), summing to 2.2 min.", "BoltzTraP2, band interpolation and Boltzmann transport, 4 runs (12 atoms): from 4 s (7 bands, 77 irreducible k-points) to 14 s (8 bands, 1,331 irreducible k-points) on 4 vCPUs (AMD EPYC), summing to 28 s.", "Together these used 37 vCPU-minutes."]}}